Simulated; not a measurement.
{"material": "P6₃/mmc NiAs(10-10) on P6₃/mmc Ho(0001)", "family": "joints between two conductors", "design": {"substrate": "Ho", "film": "NiAs", "fit": 1}, "method": "One abrupt interface between two stoichiometric slabs in vacuum, at 0 K, with the film strained to the substrate. Indices are on the axes of each space group's standard setting. Each crystal was relaxed beforehand in r²SCAN+rVV10 in VASP. The learned potential PET-MAD ranked its faces and endings, and with D3 chose the arrangement, and but for magnetic metals and some other magnets set the film's thinning and inner displacements and each slab's far face, which DFT holds as they are. r²SCAN+rVV10 in our DFT code (PAW, 480 eV, dipole correction) relaxed up to 6 Å on each side of the interface, and the same atoms of each slab alone, for up to three pairs of endings. The values are those of the pair with the highest work of separation less the cost of its two cuts, which is the potential's less what the bare slabs gain in DFT.", "check_against_measurements": {"summary": "The works were compared with published values for 30 pairs. The 6 pairs of solid elements, whose values rest on estimated surface energies, were 0.27 J/m² off (root mean square), but the 24 of a metal on a carbide, nitride or boride, mostly measured as liquid drops and then raised by 28% (the median by which the solid metals' calculated surface energies exceed their liquids' measured surface tensions), were 1.3 J/m² too high on average, and their differences hardly beat predicting none (1.15 against 1.26 J/m²). The work functions of 41 faces, nearly all of elements, were 0.31 eV off, and 0.11 eV too low on average. Works between other compounds, and the distance, are unchecked. About a fifth of the library was added after this comparison: most of its magnets, ordered alloys and semimetals, every crystal of over 24 atoms, and those with Pr, Nd or a noble gas.", "properties": {"work of separation": {"bar": "missed, with an error in a change of 1.18 J/m², against a bar of 0.45 and 1.44 for predicting no change", "least_change_taken_as_resolved": "1.45 J/m²"}, "contact potential": {"bar": "missed, with an error in a change of 0.41 eV, against a bar of 0.30 and 0.82 for predicting no change", "least_change_taken_as_resolved": "0.45 eV"}}}, "known_limit": "Where our DFT code holds a lanthanide's 4f shell in the core, it uses pslibrary's PAW files with an added f projector. That projector was set by agreement with VASP, so a repeat in VASP isn't wholly independent.", "warnings": ["The 4f electrons of Ho are held in the core, as for a trivalent atom, by pslibrary's PAW files with an added f projector that was set by agreement with VASP.", "Nothing tests how far the two crystals would react in time, or whether this interface could be grown. Other faces, endings or oxygen contents can give very different values."], "caution": "Some of these results are doubtful; see the notes after them.", "substrate": {"formula": "Ho", "space_group": "P6_3/mmc", "lattice_lengths_A": [3.595, 3.595, 5.544], "face": "(0001)", "cells_in_the_ending": 1, "outer_planes_before_relaxing": "Ho, Ho at 2.8 Å", "bare_work_function_eV": 3.37}, "film": {"formula": "NiAs", "space_group": "P6_3/mmc", "lattice_lengths_A": [3.593, 3.593, 4.999], "face": "(10-10)", "cells_in_the_ending": 1, "outer_planes_before_relaxing": "As, Ni₂ at 1.0 Å, As at 2.1 Å", "on_the_relaxed_bare_face": "each element's outermost atom lies at a depth of 0.0 Å for As and 1.0 Å for Ni", "note": "The lattice lengths are the unstrained crystal's, and the bare levels the strained film's.", "bare_work_function_eV": 5.1}, "fit": "6 cells of NiAs(10-10) on 10 of Ho(0001), with [1-21-3] along [1-100], in 111.9 Å² and 146 atoms; the film is strained by +3.0% and +0.8% in the plane and −1.7% along its normal", "values": {"work_of_separation_J_per_m2": 3.47, "shortest_distance_across_A": 2.67, "contact_potential_eV": 1.73}, "standard_errors": {}, "definitions": {"work_of_separation_J_per_m2": "The energy to part the interface into two relaxed slabs, with the film still strained.", "shortest_distance_across_A": "The shortest distance between an atom of the substrate and one of the film.", "contact_potential_eV": "The film's work function less the substrate's, on the bare faces that join."}, "search": ["the learned potential PET-MAD, with D3's dispersion, relaxed 32 placings, and has a work of separation of 3.43 J/m² for this one", "Ho ends, before relaxing and in one cell of its face, in Ho, Ho at 2.8 Å", "NiAs ends, before relaxing and in one cell of its face, in As, Ni₂ at 1.0 Å, As at 2.1 Å", "the potential has no spin, and was given Y in place of Ho"], "other_endings": [], "bonding": "shortest distance across 2.67 Å (As–Ho, the film's atom first); contacts within 1.17 times their covalent radii and 0.7 Å of both atoms' shortest: As–Ho 25.0 per nm² at 2.67–3.43 Å, Ni–Ho 20.6 per nm² at 2.76–3.43 Å", "structure": {"cell_A": [[0.0, 6.226, 0.0], [-17.974, 0.0, 0.0], [0.0, 0.0, 38.4]], "symbols": "Ho Ho Ho Ho Ho Ho Ho Ho Ho Ho Ho Ho Ho Ho Ho Ho Ho Ho Ho Ho Ho Ho Ho Ho Ho Ho Ho Ho Ho Ho Ho Ho Ho Ho Ho Ho Ho Ho Ho Ho Ho Ho Ho Ho Ho Ho Ho Ho Ho Ho As Ni Ni As As Ni Ni As As Ni Ni As As Ni Ni As As Ni Ni As As Ni Ni As As Ni Ni As As Ni Ni As As Ni Ni As As Ni Ni As As Ni Ni As As Ni Ni As As Ni Ni As As Ni Ni As As Ni Ni As As Ni Ni As As Ni Ni As As Ni Ni As As Ni Ni As As Ni Ni As As Ni Ni As As Ni Ni As As Ni Ni As As Ni Ni As", "substrate_atoms": 50, "positions_from_the_learned_potential_A": [[-12.58, 1.02, 7.13], [-14.38, 2.07, 9.89], [-12.58, 1.04, 12.76], [-14.26, 2.11, 16.27], [-11.25, 0.09, 18.32], [-14.38, 4.14, 7.13], [-16.18, 5.19, 9.89], [-14.38, 4.15, 12.76], [-16.09, 5.23, 15.62], [-14.18, 4.96, 19.02], [-8.99, 1.02, 7.13], [-10.78, 2.07, 9.89], [-8.99, 1.04, 12.76], [-10.69, 2.27, 15.74], [-8.31, 1.41, 19.42], [-10.78, 4.14, 7.13], [-12.58, 5.19, 9.89], [-10.78, 4.15, 12.76], [-12.6, 5.2, 15.51], [-11.31, 3.13, 19.29], [-5.39, 1.02, 7.13], [-7.19, 2.07, 9.89], [-5.39, 1.04, 12.76], [-7.28, 2.03, 15.65], [-5.37, 1.04, 18.25], [-7.19, 4.14, 7.13], [-8.99, 5.19, 9.89], [-7.19, 4.15, 12.76], [-9.11, 5.36, 15.44], [-7.72, 4.49, 18.24], [-1.8, 1.02, 7.13], [-3.59, 2.07, 9.89], [-1.8, 1.04, 12.76], [-3.58, 2.08, 15.55], [-1.89, 0.92, 18.27], [-3.59, 4.14, 7.13], [-5.39, 5.19, 9.89], [-3.59, 4.15, 12.76], [-5.36, 5.12, 15.62], [-3.5, 4.04, 18.93], [-16.18, 1.02, 7.13], [-17.97, 2.07, 9.89], [-16.18, 1.04, 12.76], [-17.88, 1.97, 15.57], [-16.68, 0.93, 19.08], [-17.97, 4.14, 7.13], [-1.8, 5.19, 9.89], [0.0, 4.15, 12.76], [-1.8, 5.08, 15.6], [-17.67, 3.97, 18.26], [-3.69, 4.25, 31.27], [-5.92, 4.3, 30.24], [-4.45, 0.05, 30.24], [-5.18, 2.18, 29.51], [-5.18, 5.29, 28.27], [-7.44, 5.29, 27.35], [-5.93, 1.15, 27.35], [-3.69, 1.14, 26.36], [-3.69, 4.25, 25.3], [-5.93, 4.25, 24.31], [-4.43, 0.09, 24.35], [-5.25, 2.12, 23.41], [-5.2, 5.35, 22.26], [-4.35, 3.25, 21.57], [-2.96, 5.38, 21.45], [-3.65, 1.23, 20.43], [-6.68, 0.1, 31.27], [-8.91, 0.15, 30.24], [-7.45, 2.13, 30.24], [-8.18, 4.25, 29.51], [-8.18, 1.14, 28.27], [-10.43, 1.13, 27.35], [-8.92, 3.22, 27.35], [-6.68, 3.22, 26.36], [-6.68, 0.1, 25.3], [-8.96, 0.09, 24.29], [-7.45, 2.19, 24.37], [-8.15, 4.29, 23.3], [-8.12, 1.2, 22.29], [-7.35, 5.26, 21.22], [-5.91, 1.18, 21.29], [-6.15, 3.29, 20.07], [-12.67, 4.25, 31.27], [-14.9, 4.3, 30.24], [-13.44, 0.05, 30.24], [-14.17, 2.18, 29.51], [-14.17, 5.29, 28.27], [-16.43, 5.29, 27.35], [-14.91, 1.15, 27.35], [-12.67, 1.14, 26.36], [-12.67, 4.25, 25.3], [-14.88, 4.24, 24.24], [-13.44, 0.09, 24.32], [-14.19, 2.13, 23.3], [-14.07, 5.38, 22.15], [-13.56, 3.22, 21.28], [-11.85, 5.12, 21.27], [-13.68, 1.59, 19.08], [-9.68, 2.18, 31.27], [-11.91, 2.23, 30.24], [-10.44, 4.2, 30.24], [-11.18, 0.1, 29.51], [-11.18, 3.22, 28.27], [-13.43, 3.21, 27.35], [-11.92, 5.3, 27.35], [-9.68, 5.29, 26.36], [-9.68, 2.18, 25.3], [-11.95, 2.13, 24.36], [-10.45, 4.2, 24.2], [-11.22, 0.05, 23.27], [-11.39, 2.94, 22.23], [-10.39, 1.04, 21.28], [-9.18, 3.26, 21.48], [-9.61, 5.24, 20.29], [-15.67, 0.1, 31.27], [-17.9, 0.15, 30.24], [-16.44, 2.13, 30.24], [-17.17, 4.25, 29.51], [-17.17, 1.14, 28.27], [-1.45, 1.13, 27.35], [-17.91, 3.22, 27.35], [-15.67, 3.22, 26.36], [-15.67, 0.1, 25.3], [-17.89, 0.11, 24.35], [-16.42, 2.2, 24.31], [-17.15, 4.28, 23.34], [-17.18, 1.16, 22.25], [-16.43, 5.3, 21.3], [-14.95, 1.12, 21.26], [-15.84, 3.22, 20.39], [-0.69, 2.18, 31.27], [-2.92, 2.23, 30.24], [-1.46, 4.2, 30.24], [-2.19, 0.1, 29.51], [-2.19, 3.22, 28.27], [-4.44, 3.21, 27.35], [-2.93, 5.3, 27.35], [-0.69, 5.29, 26.36], [-0.69, 2.18, 25.3], [-2.96, 2.2, 24.34], [-1.42, 4.27, 24.34], [-2.14, 0.17, 23.41], [-2.16, 3.25, 22.3], [-1.4, 1.17, 21.33], [-0.03, 3.26, 21.31], [-0.88, 5.33, 20.29]], "relaxed_positions_A": [[-12.58, 1.02, 7.13], [-14.38, 2.07, 9.89], [-12.58, 1.04, 12.76], [-14.3, 2.11, 16.14], [-11.24, 0.11, 18.2], [-14.38, 4.14, 7.13], [-16.18, 5.19, 9.89], [-14.38, 4.15, 12.76], [-16.08, 5.23, 15.51], [-14.17, 4.98, 18.9], [-8.99, 1.02, 7.13], [-10.78, 2.07, 9.89], [-8.99, 1.04, 12.76], [-10.65, 2.28, 15.66], [-8.32, 1.42, 19.27], [-10.78, 4.14, 7.13], [-12.58, 5.19, 9.89], [-10.78, 4.15, 12.76], [-12.61, 5.16, 15.45], [-11.33, 3.15, 19.15], [-5.39, 1.02, 7.13], [-7.19, 2.07, 9.89], [-5.39, 1.04, 12.76], [-7.28, 1.99, 15.58], [-5.35, 1.11, 18.13], [-7.19, 4.14, 7.13], [-8.99, 5.19, 9.89], [-7.19, 4.15, 12.76], [-9.15, 5.36, 15.35], [-7.72, 4.5, 18.08], [-1.8, 1.02, 7.13], [-3.59, 2.07, 9.89], [-1.8, 1.04, 12.76], [-3.57, 2.08, 15.45], [-1.9, 0.88, 18.11], [-3.59, 4.14, 7.13], [-5.39, 5.19, 9.89], [-3.59, 4.15, 12.76], [-5.34, 5.11, 15.55], [-3.47, 4.03, 18.78], [-16.18, 1.02, 7.13], [-17.97, 2.07, 9.89], [-16.18, 1.04, 12.76], [-17.89, 1.95, 15.49], [-16.71, 0.94, 18.95], [-17.97, 4.14, 7.13], [-1.8, 5.19, 9.89], [0.0, 4.15, 12.76], [-1.79, 5.07, 15.5], [-17.63, 4.0, 18.09], [-3.69, 4.26, 31.11], [-5.92, 4.31, 30.08], [-4.46, 0.06, 30.09], [-5.19, 2.19, 29.36], [-5.19, 5.3, 28.12], [-7.44, 5.3, 27.2], [-5.93, 1.16, 27.2], [-3.69, 1.15, 26.21], [-3.69, 4.26, 25.15], [-5.93, 4.27, 24.14], [-4.43, 0.11, 24.18], [-5.25, 2.13, 23.24], [-5.2, 5.37, 22.09], [-4.35, 3.26, 21.41], [-2.98, 5.38, 21.24], [-3.61, 1.25, 20.27], [-6.69, 0.11, 31.11], [-8.92, 0.16, 30.08], [-7.45, 2.14, 30.09], [-8.18, 4.27, 29.36], [-8.18, 1.15, 28.12], [-10.44, 1.15, 27.2], [-8.93, 3.23, 27.2], [-6.69, 3.23, 26.21], [-6.69, 0.11, 25.15], [-8.96, 0.11, 24.11], [-7.45, 2.2, 24.2], [-8.15, 4.3, 23.11], [-8.15, 1.21, 22.11], [-7.34, 5.27, 21.04], [-5.93, 1.23, 21.11], [-6.17, 3.34, 19.92], [-12.68, 4.26, 31.11], [-14.91, 4.31, 30.08], [-13.45, 0.06, 30.09], [-14.18, 2.19, 29.36], [-14.18, 5.3, 28.12], [-16.43, 5.3, 27.2], [-14.92, 1.16, 27.2], [-12.68, 1.15, 26.21], [-12.68, 4.26, 25.15], [-14.89, 4.27, 24.05], [-13.44, 0.12, 24.17], [-14.2, 2.16, 23.13], [-14.03, 5.43, 22.0], [-13.59, 3.28, 21.11], [-11.82, 5.14, 21.08], [-13.68, 1.58, 18.92], [-9.68, 2.19, 31.11], [-11.91, 2.24, 30.08], [-10.45, 4.22, 30.09], [-11.18, 0.11, 29.36], [-11.18, 3.23, 28.12], [-13.43, 3.22, 27.2], [-11.92, 5.31, 27.2], [-9.68, 5.3, 26.21], [-9.68, 2.19, 25.15], [-11.95, 2.15, 24.2], [-10.43, 4.21, 24.02], [-11.22, 0.07, 23.09], [-11.41, 2.95, 22.06], [-10.39, 1.06, 21.07], [-9.2, 3.28, 21.29], [-9.59, 5.24, 20.08], [-15.67, 0.11, 31.11], [-17.9, 0.16, 30.08], [-16.44, 2.14, 30.09], [-17.17, 4.27, 29.36], [-17.17, 1.15, 28.12], [-1.45, 1.15, 27.2], [-17.91, 3.23, 27.2], [-15.67, 3.23, 26.21], [-15.67, 0.11, 25.15], [-17.91, 0.12, 24.19], [-16.43, 2.22, 24.15], [-17.15, 4.3, 23.16], [-17.15, 1.17, 22.09], [-16.39, 5.3, 21.13], [-14.93, 1.14, 21.05], [-15.85, 3.23, 20.21], [-0.7, 2.19, 31.11], [-2.93, 2.24, 30.08], [-1.46, 4.22, 30.09], [-2.19, 0.11, 29.36], [-2.19, 3.23, 28.12], [-4.45, 3.22, 27.2], [-2.94, 5.31, 27.2], [-0.7, 5.3, 26.21], [-0.7, 2.19, 25.15], [-2.96, 2.21, 24.17], [-1.42, 4.28, 24.18], [-2.15, 0.17, 23.23], [-2.16, 3.25, 22.14], [-1.37, 1.15, 21.15], [-0.04, 3.28, 21.15], [-0.87, 5.31, 20.11]], "largest_force_eV_per_A": 0.075}, "notes_on_the_results": {"warnings": ["The joined cell has rearranged, moving an atom of Ho in Ho by 1.6 Å and an atom of As in NiAs by 1.6 Å, and another search could end elsewhere.", "The crystals have begun to react or mix, and the values include that. These atoms have lost at least half of their shortest bonds to their own crystal, and are bonded to the other: 1 As of NiAs (from Ni to Ho)."]}, "run_times": ["structure search with the learned potential PET-MAD and D3 (146 atoms): 381 s on 16 vCPUs (AMD EPYC).", "r²SCAN+rVV10 relaxation of a slab in our DFT code, 4 runs (50 to 146 atoms): 302 to 3,823 s each on 16 vCPUs (Intel Xeon).", "r²SCAN+rVV10 single point of a slab in our DFT code, 3 runs (50 to 146 atoms): 111 to 994 s each on 16 vCPUs (Intel Xeon)."]}